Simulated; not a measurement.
{"formula": "CaH2P2O7", "space_group": "C2/c", "property": "effective masses", "method": {"name": "r²SCAN without spin–orbit coupling or phonons, as the bare bands' conductivity masses, averaged over each edge's carriers at 300 K", "program": "The DFT code and BoltzTraP2 26.3.1", "known_error": "We have no test on bands as narrow as its holes', whose masses depend strongly on the functional, and whose real carriers often hop as small polarons, while in our tests the electrons' masses of 12 semiconductors were 8% off HSE06's."}, "notes": ["A carrier's mass is the harmonic mean over directions.", "The distance to the next band is the least at one k-point, among the states within 0.1 eV of the edge.", "Values are capped at 50 mₑ. A heavier mass is only rough, and the interpolation's noise can make it far too light.", "Coordinates of k are in the reciprocal axes of the conventional cell.", "The remaining notes are on the crystal's structure and ground state.", "The gap in r²SCAN is typically 20 to 30% too narrow, by our tests."], "values": {"electron_mass_mₑ": 0.54, "electron_masses_by_direction_mₑ": {"normal to the bc plane": 0.52, "along b": 0.54, "along c": 0.54}, "electron_density_of_states_mass_mₑ": 0.53, "effective_density_of_conduction_states_at_300_K_per_cm3": 9.7e+18, "conduction_bottom_at": "Γ", "distance_to_the_next_conduction_band_eV": 1.25, "hole_mass_mₑ": 5.5, "hole_masses_by_direction_mₑ": {"along b": 3.3, "at 2° from a": 4.4, "at 2° from the normal to the ab plane": "over 50"}, "hole_density_of_states_mass_mₑ": 11, "effective_density_of_valence_states_at_300_K_per_cm3": 8.7e+20, "valence_top_at": "zone-boundary point k = (0.5, 0.5, 0)", "distance_to_the_next_valence_band_eV": 0.0}, "structure": {"cell": {"a": 7.355, "b": 8.094, "c": 9.81, "beta": 100.97}, "sites": [["Ca", "4a", 0, 0, 0], ["H", "8f", 0.2138, 0.293, 0.1509], ["P", "8f", 0.1643, 0.3849, 0.6907], ["O", "4e", 0, 0.5252, 0.25], ["O", "8f", 0.0918, 0.24, 0.6049], ["O", "8f", 0.1949, 0.1728, 0.174], ["O", "8f", 0.2433, 0.0206, 0.8755]], "relaxed_in": "r²SCAN", "starting_structure": "a calculated one from the Materials Project"}, "ground_state": {"method": "r²SCAN", "program": "dft", "energy_above_hull_meV_per_atom": 0, "magnetic_order": "none"}, "notes_on_the_results": {"notes": ["Holes, whose edge lies at the zone-boundary point k = (0.5, 0.5, 0): 3.29 mₑ along b, 4.42 at 2° from a and 57 at 2° from the normal to the ab plane, with a harmonic mean of 5.48. Their density-of-states mass, with all bands and valleys, is 10.6 mₑ. At the edge's own wavevector, the next band lies 0.08 eV lower. Among the states within 0.1 eV of the edge, that vertical distance falls to zero."]}, "run_times": {"this_property": ["r²SCAN single point with band energies, 5 runs (24 atoms, 30 k-points): from 9 s (bands at 57 k-points) to 20 s (bands at 320 k-points) on 16 vCPUs (AMD EPYC), summing to 82 s.", "BoltzTraP2, band interpolation and Boltzmann transport (24 atoms, 9 bands, 505 irreducible k-points): 6 s on 4 vCPUs (AMD EPYC).", "Together these used 22 vCPU-minutes."]}}